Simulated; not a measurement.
{"material": "amorphous Hf₅₉Si₁₈Al₁₅Ti₈ oxide", "family": "amorphous high-κ oxides", "design": {"base": "Hf", "second": "Al", "second_percent": 15, "third": "Si", "third_percent": 18, "fourth": "Ti", "fourth_percent": 8, "nitrogen": 0}, "nominal_atomic_percent": {"Al": 5.13, "Hf": 20.17, "O": 65.81, "Si": 6.15, "Ti": 2.74}, "method": "One cell of this glass, which learned potentials quenched from the melt and DFT then relaxed. One cell's values scatter about the glass's. Springs kept the hot anions from pairing. So fast a quench leaves more disorder than a real glass has, and the composition may really crystallise or unmix. VASP then calculated the cells in r²SCAN+rVV10 at one k-point, without spin. A cell counts as relaxed if no force is over 0.15 eV/Å. A learned potential proposes how the ions follow a strain or a field, and directions in which it slides are pinned. That can leave one cell's modulus a fifth too high. The moduli are Voigt's averages, an upper bound. Neighbours are counted within 1.32 times the cation's usual distance to its three nearest anions, and their means are over the cations. The mean bond length averages each kind of bond's median. The formation energy is from the elements' crystals and molecules, whose runs had their own cutoff and k-meshes, with no correction. The electrons' responses are plain r²SCAN's. The spectrum is of independent electrons on a finer mesh, with the empty bands raised by HSE06's shift. Tauc's line is fitted where α is 30,000 to 200,000 per cm, and no gap is given where it ends well below the cells' lowest transitions. The index is at 633 nm, from ε∞ in a finite field, with that spectrum's dispersion.", "check_against_measurements": {"summary": "Against measurements on dense films and bulk glasses of oxides and oxynitrides, this method's mean error, and its root-mean-square error in a change, were: density 1% low and 5% (45 cases); Young's modulus 18% low and 21% (29 cases); index 1% high and 3% (34 cases); dielectric constant κ 3% low and 37% (76 cases); Tauc gap 13% low and 23% (31 cases, and 1 with no value). Over amorphous materials of all sorts, they were 1% high and 2% for 50 bond lengths, and 1% high and 13% for 53 coordination numbers. No formation energy or thermal conductivity was compared.", "properties": {"density": {"bar": "met", "least_change_taken_as_resolved": "12%"}, "Young's modulus": {"bar": "missed, with an error in a change of 21% (23% among films), against a bar of 11% and 64% for predicting no change", "least_change_taken_as_resolved": "26%"}, "refractive index": {"bar": "missed, with an error in a change of 4.1% among films, against a bar of 3.5% and 19% for predicting no change", "least_change_taken_as_resolved": "7%"}, "dielectric constant κ": {"bar": "missed, with an error in a change of 37% (45% among films), against a bar of 15% and 90% for predicting no change", "least_change_taken_as_resolved": "57%"}, "Tauc gap": {"bar": "missed, with an error in a change of 23%, against a bar of 9% and 39% for predicting no change", "least_change_taken_as_resolved": "26%"}, "mean bond length": {"bar": "missed, with an error in a change of 2.7% among films, against a bar of 2% and 22% for predicting no change", "least_change_taken_as_resolved": "4%"}, "mean coordination number": {"bar": "missed, with an error in a change of 13% (15% among films), against a bar of 10% and 69% for predicting no change", "least_change_taken_as_resolved": "17%"}}}, "atoms_in_the_cell": {"Al": 4, "Hf": 20, "O": 64, "Si": 6, "Ti": 3}, "density_g_per_cm3": 6.873, "mean_coordination": 5.424, "mean_bond_length_angstrom": 1.986, "formation_energy_ev_per_atom": -3.477, "static_dielectric_constant": 13.76, "refractive_index": 1.944, "tauc_gap_ev": 5.103, "electronic_dielectric_constant": 3.68, "hse06_gap_between_levels_at_gamma_ev": 5.53, "failures": ["It gave no elastic constants. They came out unstable, which this method's noise can cause."], "structure_from_the_learned_potential": {"cubic_cell_side_angstrom": 10.694, "positions_angstrom": {"Al": [[9.299, 8.89, 10.603], [2.225, 3.552, 4.764], [2.604, 3.556, 7.579], [4.111, 9.804, 7.623]], "Hf": [[10.084, 8.315, 7.037], [2.358, 9.311, 10.676], [7.663, 2.95, 6.055], [8.376, 9.993, 5.071], [10.499, 1.52, 6.416], [2.552, 7.012, 8.316], [3.845, 4.752, 2.318], [6.993, 6.572, 3.659], [5.912, 9.059, 1.068], [0.02, 8.68, 2.998], [8.487, 1.026, 1.893], [5.334, 9.007, 5.106], [10.349, 5.93, 4.711], [4.719, 1.388, 5.69], [4.264, 1.072, 1.905], [6.406, 6.212, 10.676], [7.102, 8.577, 8.51], [1.435, 2.933, 1.249], [10.563, 4.574, 7.839], [0.712, 6.147, 0.859]], "O": [[4.894, 5.005, 0.572], [8.724, 1.322, 5.299], [9.74, 1.136, 8.269], [8.027, 5.207, 0.656], [5.44, 8.7, 7.22], [4.203, 1.103, 3.868], [10.566, 1.644, 2.404], [3.547, 5.035, 4.464], [5.983, 4.878, 3.164], [6.435, 7.217, 1.849], [10.324, 8.046, 1.038], [0.482, 2.709, 10.185], [8.815, 2.272, 0.268], [1.044, 2.775, 7.497], [1.021, 4.667, 5.37], [7.416, 6.541, 8.748], [2.195, 1.022, 2.165], [6.079, 2.835, 4.769], [6.617, 2.021, 7.41], [6.507, 0.211, 1.718], [9.271, 10.567, 0.374], [9.393, 8.628, 8.879], [4.636, 9.07, 3.022], [2.403, 3.454, 3.027], [7.134, 8.534, 4.18], [9.061, 10.048, 3.092], [8.693, 4.16, 8.759], [5.451, 6.852, 4.979], [7.111, 4.764, 6.721], [10.491, 5.441, 9.873], [2.251, 4.854, 0.949], [7.78, 2.685, 2.844], [6.16, 4.558, 9.291], [1.011, 10.589, 10.188], [3.806, 10.21, 5.919], [5.846, 1.942, 10.043], [3.131, 7.721, 4.594], [6.387, 0.011, 5.345], [5.199, 2.869, 2.173], [6.83, 10.492, 8.971], [3.404, 2.494, 0.57], [2.091, 8.703, 2.094], [3.337, 2.916, 6.067], [5.375, 7.901, 10.084], [4.586, 0.761, 7.96], [3.837, 3.407, 8.738], [9.953, 6.202, 6.784], [8.035, 8.725, 6.697], [0.941, 10.179, 3.863], [9.577, 3.407, 6.386], [0.535, 6.621, 2.987], [1.837, 5.108, 8.113], [3.724, 6.719, 2.264], [1.306, 7.913, 7.245], [10.508, 4.338, 1.503], [9.953, 8.004, 4.786], [8.555, 5.469, 4.104], [10.203, 10.176, 6.216], [1.176, 1.893, 4.745], [4.125, 10.11, 0.618], [7.606, 8.484, 0.002], [1.917, 7.333, 10.288], [3.131, 9.04, 8.805], [3.752, 6.373, 6.844]], "Si": [[1.051, 0.989, 3.359], [3.901, 6.37, 5.267], [7.346, 4.976, 8.281], [6.364, 3.294, 3.206], [3.321, 8.08, 2.973], [6.026, 1.139, 8.664]], "Ti": [[4.749, 3.406, 10.187], [10.235, 1.129, 9.946], [9.294, 4.102, 0.092]]}}, "structure_relaxed_by_dft": {"cubic_cell_side_angstrom": 10.66, "positions_angstrom": {"Al": [[9.245, 8.865, 10.58], [2.247, 3.515, 4.722], [2.601, 3.578, 7.537], [4.087, 9.802, 7.591]], "Hf": [[10.07, 8.262, 7.027], [2.323, 9.301, 10.656], [7.694, 3.058, 5.876], [8.345, 9.959, 5.085], [10.471, 1.518, 6.389], [2.592, 7.004, 8.314], [3.824, 4.728, 2.281], [6.983, 6.537, 3.674], [5.867, 9.021, 1.091], [10.656, 8.622, 3.022], [8.455, 1.009, 1.912], [5.307, 8.979, 5.093], [10.294, 5.841, 4.756], [4.759, 1.415, 5.69], [4.255, 1.063, 1.907], [6.37, 6.194, 10.651], [7.075, 8.555, 8.473], [1.429, 2.901, 1.209], [10.54, 4.524, 7.91], [0.709, 6.129, 0.887]], "O": [[4.848, 4.989, 0.539], [8.711, 1.334, 5.277], [9.673, 1.164, 8.235], [7.975, 5.196, 0.726], [5.397, 8.666, 7.211], [4.214, 1.113, 3.854], [10.527, 1.628, 2.394], [3.564, 4.985, 4.415], [5.961, 4.885, 3.093], [6.422, 7.201, 1.867], [10.262, 8.027, 1.06], [0.427, 2.751, 10.114], [8.766, 2.267, 0.295], [1.061, 2.759, 7.477], [1.085, 4.664, 5.338], [7.415, 6.529, 8.763], [2.183, 0.99, 2.14], [6.018, 2.865, 4.7], [6.618, 2.081, 7.243], [6.47, 0.214, 1.733], [9.199, 10.541, 0.377], [9.39, 8.604, 8.866], [4.594, 9.036, 3.028], [2.401, 3.409, 2.984], [7.118, 8.497, 4.177], [9.027, 10.003, 3.102], [8.651, 4.13, 8.773], [5.424, 6.825, 4.946], [7.108, 4.79, 6.698], [10.426, 5.44, 9.89], [2.231, 4.82, 0.92], [7.789, 2.696, 2.875], [6.119, 4.568, 9.246], [0.98, 10.604, 10.187], [3.796, 10.194, 5.884], [5.911, 1.965, 9.932], [3.088, 7.659, 4.59], [6.383, 0.008, 5.338], [5.215, 2.856, 2.091], [6.913, 10.504, 8.817], [3.396, 2.466, 0.541], [2.042, 8.652, 2.102], [3.341, 2.914, 6.043], [5.313, 7.867, 10.068], [4.638, 0.779, 7.884], [3.826, 3.378, 8.694], [9.955, 6.15, 6.823], [8.012, 8.651, 6.675], [0.924, 10.129, 3.87], [9.587, 3.432, 6.366], [0.473, 6.557, 3.002], [1.833, 5.107, 8.145], [3.691, 6.698, 2.234], [1.337, 7.878, 7.217], [10.474, 4.306, 1.528], [9.905, 7.926, 4.807], [8.47, 5.318, 4.216], [10.17, 10.139, 6.214], [1.18, 1.884, 4.724], [4.094, 10.061, 0.632], [7.548, 8.483, 10.65], [1.899, 7.323, 10.265], [3.097, 9.064, 8.785], [3.749, 6.292, 6.829]], "Si": [[1.052, 0.966, 3.345], [3.884, 6.314, 5.247], [7.331, 4.969, 8.262], [6.346, 3.304, 3.146], [3.282, 8.04, 2.976], [6.102, 1.19, 8.532]], "Ti": [[4.752, 3.378, 10.135], [10.158, 1.145, 9.91], [9.237, 4.092, 0.146]]}}, "run_times": ["melt and quench on the learned potential PET-MAD-S 1.6 (with VASP's single points, to correct its pressure), 6 runs (97 to 102 atoms): 3,340 to 4,161 s each on 4 vCPUs (Intel Xeon).", "r²SCAN+rVV10 relaxation in VASP, 6 runs (97 to 102 atoms): 476 to 1,148 s each on 16 vCPUs (AMD EPYC, Intel Xeon).", "r²SCAN response to a field in VASP, 4 runs (97 to 102 atoms): 1,131 to 2,130 s each on 16 vCPUs (AMD EPYC, Intel Xeon).", "r²SCAN+rVV10 force constants in VASP, 4 runs (97 to 102 atoms): 578 to 878 s each on 16 vCPUs (AMD EPYC, Intel Xeon).", "r²SCAN+rVV10 elastic constants in VASP, 5 runs (97 to 102 atoms): 1,056 to 2,613 s each on 16 vCPUs (AMD EPYC, Intel Xeon).", "HSE06 levels in VASP, 4 runs (97 to 102 atoms): 162 to 245 s each on 16 vCPUs (AMD EPYC, Intel Xeon).", "r²SCAN optical spectrum in VASP, 4 runs (97 to 102 atoms): 640 to 1,044 s each on 16 vCPUs (AMD EPYC).", "r²SCAN+rVV10 elastic constants in VASP, with no result: 1,344 s on 16 vCPUs (Intel Xeon)."]}